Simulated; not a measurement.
{"formula": "MnNi14Ga", "space_group": "Amm2", "property": "relaxed structure and formation energy", "method": {"name": "r²SCAN", "program": "dft", "known_error": "On magnetic metals in our tests, it missed measured formation enthalpies by 0.08 eV per atom and volumes by 2% on average. Its competing phases and elements may have used any of our builds. Put on one zero, their energies agreed within 0.13 meV per atom in nine of ten, but about one magnetic run in fifty ended in another state."}, "notes": ["A learned potential took the relaxation's first steps, and DFT finished it. No distortion of lower symmetry was looked for, except any that an order of spins or orbitals brings, so the crystal may be unstable against one.", "The hull is built from a list of measured and predicted phases of these elements, in the same method. Most of those were relaxed by a learned potential and then loosely by DFT, which in a few left the potential's cell as it was.", "In our tests the cohesive energies of 22 transition metals missed by 0.4 eV per atom on average, and a compound carries its elements' errors in proportion.", "The states at the Fermi level are averaged over about 0.1 eV.", "A label such as Ni1 counts that element's sites, in the structure's order.", "The formation energy is relative to antiferromagnetic δ-Mn (lower in r²SCAN than its usual form), ferromagnetic fcc Ni and α-Ga.", "Our list of phases has no other structure of this formula, so none was compared.", "r²SCAN can give a metal moments that are too large, or that the real one lacks, and can choose the wrong order."], "structure": {"cell": {"a": 8.123, "b": 4.999, "c": 8.562}, "sites": [["Mn", "2a", 0, 0, 0], ["Ni", "2b", 0.5, 0, 0.1658], ["Ni", "2b", 0.5, 0, 0.665], ["Ni", "4c", 0.2508, 0, 0.3329], ["Ni", "4c", 0.2531, 0, 0.833], ["Ni", "4d", 0, 0.2499, 0.7501], ["Ni", "4e", 0.5, 0.2492, 0.414], ["Ni", "8f", 0.2536, 0.2492, 0.0836], ["Ga", "2a", 0, 0, 0.5024]], "relaxed_in": "r²SCAN", "before_relaxation": {"source": "a calculated one from the Alexandria database", "space_group": "Amm2", "cell": {"a": 8.185, "b": 5.047, "c": 8.656}, "sites": [["Mn", "2a", 0, 0, 0], ["Ni", "2b", 0.5, 0, 0.165], ["Ni", "2b", 0.5, 0, 0.6645], ["Ni", "4c", 0.2516, 0, 0.3315], ["Ni", "4c", 0.2518, 0, 0.832], ["Ni", "4d", 0, 0.2493, 0.7512], ["Ni", "4e", 0.5, 0.25, 0.4147], ["Ni", "8f", 0.2522, 0.2491, 0.0829], ["Ga", "2a", 0, 0, 0.5019]]}}, "values": {"formation_energy_eV_per_atom": -0.065, "energy_above_hull_meV_per_atom": 55, "cohesive_energy_eV_per_atom": 4.52, "band_gap_eV": 0.0, "states_at_fermi_level_per_eV_per_atom": 1.0, "unenhanced_sommerfeld_coefficient_mJ_per_K2_per_mol_of_atoms": 2.36, "density_g_per_cm3": 9.04, "volume_Å3_per_atom": 10.87, "magnetic_order": "ferromagnetic", "kind_of_order_is_decided_in_this_method": true, "net_moment_μB_per_formula_unit": 12.89, "dimensions_of_bonding": 3, "is_polar": true, "nearest_neighbours_Å": {"Ni–Ga": 2.46, "Ni–Ni": 2.46, "Mn–Ni": 2.48}, "neighbours": {"Mn": "10 Ni (4 at 2.48, 2 at 2.50 and 4 at 2.51 Å) and 2 Ga at 2.50 Å [anticuboctahedron]", "Ni1, Ni2 and Ni6": "12 Ni at 2.46 to 2.51 Å [anticuboctahedron]", "Ni3": "11 Ni at 2.47 to 2.50 Å and 1 Ga at 2.50 Å [cuboctahedron]", "Ni4": "11 Ni at 2.47 to 2.51 Å and 1 Mn at 2.50 Å [cuboctahedron]", "Ni5": "2 Ga at 2.46 and 2.50 Å, 2 Mn at 2.48 Å and 8 Ni (2 at 2.49, 2 at 2.50 and 4 at 2.51 Å) [anticuboctahedron]", "Ni7": "10 Ni at 2.46 to 2.51 Å, 1 Ga at 2.51 Å and 1 Mn at 2.51 Å [cuboctahedron]", "Ga": "10 Ni (2 at 2.46, 4 at 2.50 and 4 at 2.51 Å) and 2 Mn at 2.50 Å [anticuboctahedron]"}, "lowest_mixture_of_other_formulas": [{"formula": "Ni", "share_of_atoms": 0.5}, {"formula": "Ni3Ga", "space_group": "Pm-3m", "share_of_atoms": 0.25, "formation_energy_eV_per_atom": -0.278, "structure_is_from": "the Materials Project"}, {"formula": "MnNi3", "space_group": "Pm-3m", "share_of_atoms": 0.25, "formation_energy_eV_per_atom": -0.203, "structure_is_from": "the Materials Project"}], "energy_above_that_mixture_meV_per_atom": 55}, "notes_on_the_results": {"notes": ["The relaxed crystal is itself among the listed phases, one from Alexandria."]}, "run_times": {"relaxation_and_ground_state": ["The learned potential PET-OMat, first guess at the structure, which DFT may not use (16 atoms): 5 s on 4 vCPUs (AMD EPYC).", "r²SCAN single point (16 atoms, 48 k-points, spin-polarised): 51 s on 4 vCPUs (Intel Xeon).", "r²SCAN single point, 9 runs (spin-polarised): from 12 s (16 atoms, 192 k-points, light settings) to 6.0 min (32 atoms, 576 k-points) on 16 vCPUs, summing to 20 min.", "r²SCAN relaxation, 3 runs (spin-polarised): from 66 s (16 atoms, 256 k-points, 5 steps) to 3.4 min (32 atoms, 128 k-points, 5 steps) on 16 vCPUs (Intel Xeon), summing to 7.4 min.", "r²SCAN single point, 2 runs (32 atoms, spin-polarised, light settings): 1.9 min (96 k-points) and 3.0 min (90 k-points) on 16 vCPUs (Intel Xeon).", "r²SCAN single point with band energies (16 atoms, 1,200 k-points, bands at 219 k-points, spin-polarised): 4.4 min on 16 vCPUs (Intel Xeon).", "Together these used 9.9 vCPU-hours."]}}